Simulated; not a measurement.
{"material": "amorphous Hf₅₉Zr₄₁ oxynitride with 39% N", "nominal_atomic_percent": {"Hf": 22.07, "N": 24.41, "O": 38.18, "Zr": 15.33}, "how_its_cells_were_made": "The learned potential PET-MAD-S 1.6 cooled 6 melts of about 98 atoms (starting temperature 4300 to 4500 K) at 97 to 850 K/ps, with its pressure corrected to DFT's, to 45% of their starting temperature, and then to 300 K in a few ps. VASP, in r²SCAN+rVV10 without spin, then relaxed each glass's atoms and volume at 0 K. Springs kept the hot anions from pairing. So fast a quench leaves more disorder than a real glass has, and the composition may really crystallise or unmix.", "cell": "Number 3 of 6. One cell's values scatter about the glass's.", "atoms_in_the_cell": {"Hf": 21, "N": 24, "O": 36, "Zr": 15}, "structure": {"method": "A learned potential's quench, last relaxed in r²SCAN+rVV10 by our DFT code.", "cubic_cell_side_angstrom": 10.869, "positions_angstrom": {"Hf": [[10.3, 5.46, 2.95], [7.91, 3.82, 6.32], [4.63, 1.19, 7.95], [4.31, 5.6, 6.74], [6.04, 8.45, 6.52], [7.25, 6.29, 2.59], [4.09, 10.54, 5.23], [8.9, 8.49, 8.41], [9.44, 0.92, 8.84], [8.28, 9.11, 0.82], [6.39, 6.77, 9.46], [6.06, 10.14, 9.8], [9.32, 6.12, 10.72], [2.04, 6.77, 1.07], [1.57, 4.54, 5.19], [2.15, 10.42, 2.67], [7.69, 3.01, 2.89], [10.31, 1.12, 1.13], [1.85, 2.09, 7.21], [10.57, 2.13, 4.12], [0.62, 9.21, 0.16]], "N": [[4.16, 10.72, 2.94], [3.61, 4.66, 4.91], [0.72, 3.96, 3.29], [7.55, 7.13, 0.64], [2.25, 9.68, 4.76], [1.05, 1.28, 2.62], [3.51, 2.27, 0.39], [6.22, 4.66, 3.3], [9.08, 1.37, 2.75], [3.86, 3.0, 2.92], [10.08, 9.92, 1.7], [3.27, 2.62, 8.61], [8.5, 2.71, 7.93], [3.95, 1.56, 5.97], [6.38, 10.11, 0.93], [0.1, 6.33, 1.29], [1.93, 7.91, 10.01], [8.28, 6.6, 8.95], [3.18, 5.03, 0.98], [1.96, 0.12, 7.92], [10.69, 7.84, 7.35], [3.44, 5.6, 8.64], [4.78, 10.01, 7.21], [8.83, 3.31, 4.63]], "O": [[0.03, 0.11, 10.14], [8.98, 4.22, 10.11], [5.41, 7.24, 2.61], [5.88, 9.58, 4.75], [2.16, 10.6, 0.52], [9.81, 8.25, 10.34], [6.85, 8.76, 8.43], [2.28, 8.43, 7.18], [5.97, 4.66, 9.88], [10.42, 8.76, 4.76], [5.89, 6.6, 7.45], [6.58, 2.61, 1.02], [0.22, 2.15, 8.51], [6.22, 1.83, 3.64], [0.79, 2.52, 0.25], [0.47, 6.26, 4.64], [9.31, 5.16, 6.75], [10.43, 0.38, 5.11], [8.84, 1.7, 10.65], [4.89, 8.4, 9.8], [8.06, 8.18, 6.3], [8.24, 10.15, 9.8], [4.11, 0.09, 9.62], [6.34, 1.34, 9.05], [9.74, 10.32, 7.54], [2.27, 6.17, 6.36], [8.72, 6.49, 3.93], [8.63, 4.78, 1.89], [1.06, 4.19, 7.2], [4.4, 7.42, 5.57], [5.84, 3.98, 6.4], [1.32, 2.5, 5.35], [0.12, 5.66, 9.38], [7.8, 8.98, 2.91], [2.8, 6.76, 3.09], [1.63, 8.63, 1.89]], "Zr": [[2.04, 3.09, 1.83], [3.93, 4.19, 10.03], [2.45, 7.59, 4.89], [2.09, 1.27, 10.05], [7.37, 3.0, 10.03], [5.7, 9.25, 2.69], [9.65, 7.07, 5.74], [10.2, 4.08, 8.35], [4.25, 5.23, 2.9], [0.59, 9.72, 6.52], [4.89, 2.95, 4.76], [9.38, 10.12, 3.63], [4.89, 1.62, 1.78], [3.22, 9.26, 8.75], [1.54, 6.62, 8.31]]}}, "density": {"method": "The volume that VASP's r²SCAN+rVV10 gave after the learned potential's quench.", "known_error": "It was 4% from the measured density (root mean square) in 45 oxide glasses and dense films.", "g_per_cm3": 7.8}, "thermal_conductivity": {"method": "Calculated by the harmonic theory of Allen and Feldman, in r²SCAN+rVV10 without spin, by our plane-wave PAW DFT code. That relaxed the cell's atoms again at its volume, to 0.003 eV/Å, and found its force constants by perturbation theory, at 500 eV and Γ. They were interpolated to 4×4×4 wavevectors, with the long-ranged forces of the Born charges. A mode's diffusivity sums its couplings to the others by the heat flux, and we gave that sum's delta function a Gaussian's standard deviation of 1.2 meV, which is four spacings of the lower half of the modes. The modes have Bose–Einstein statistics, and the structure is frozen at every temperature. Anharmonicity, the long free paths of sound waves, any electrons' heat and a film's interfaces are left out.", "known_error": "It usually reads low, and it failed its check on films. For about 55 bulk oxide glasses at room temperature, it gave a median 0.8 of the measured value, and 0.65 to 1.1 for eight in ten. About a quarter of those were measured as diffusivities, which we multiplied by our own heat capacities. For 19 oxide and nitride films the median was 0.8 too, but that range was 0.5 to 1.6, and it predicted the changes between one laboratory's films no better than assuming none. In–Zn and In–Ga–Zn oxides read 0.45 to 0.75, and no oxide of Hf or Zr could be checked. Other temperatures are nearly unchecked, and the cold values can be much lower still, as Si₃N₄'s was at 100 K.", "at_300_k_w_per_m_k": 0.801, "along_x_y_and_z_at_300_k_w_per_m_k": [0.811, 0.791, 0.8], "by_temperature_w_per_m_k": {"100 K": 0.392, "150 K": 0.542, "200 K": 0.656, "250 K": 0.74, "300 K": 0.801, "400 K": 0.876, "500 K": 0.919, "600 K": 0.944}}, "dielectric_response": {"method": "Perturbation theory in r²SCAN+rVV10 by our DFT code, on a shifted 2×2×2 mesh, with the ions' part from the harmonic modes at Γ. One soft mode can dominate that part in a cell.", "known_error": "These weren't themselves checked against measurements. In 356 oxide cells both constants were a median 2% above those of a method in VASP, whose static constant erred by about 25% against measured oxides. That one was 1.6 to 1.8 times too high for five of nine films with much La or Zr, and only 0.4 to 0.6 of the four highest measured constants, those of Nb₂O₅, SrTa₂O₆, LaLuO₃ and a bismuth borate.", "electronic_dielectric_constant": 5.72, "static_dielectric_constant": 22.5, "mean_born_charges_e": {"Hf": 4.75, "N": -3.34, "O": -2.68, "Zr": 5.13}}, "notes_on_the_results": {"remarks": ["2 of the 6 melts showed Bragg peaks at first, and ended amorphous only when cooled again, faster."]}, "run_times": ["r²SCAN+rVV10 relaxation, perturbation theory with a field and Allen–Feldman sums in our DFT code (96 atoms): 876 s on 16 vCPUs (AMD EPYC)."]}